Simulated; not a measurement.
{"formula": "Si3N4", "space_group": "P6_3/m", "property": "point defect", "of": {"defect": "Ga on Si's site"}, "method": {"name": "r²SCAN supercell at one k-point, searched from several starting structures in PBEsol, corrected for its size, and set against HSE06's band edges, with the energies of the states that are stable or nearly so from a larger supercell of 168 atoms", "program": "VASP 6.6.1, with our DFT code for the band edges and the permittivity, and pydefect 0.10.1 for the correction", "known_error": "Twenty-four acceptors' levels were 0.26 eV from measured ones on average, and mostly too deep; formation energies were 0.5 eV off for Schottky and Frenkel pairs, nearly all in halides, and a like calculation of neutral oxygen vacancies was 0.8 eV off; those tests had no larger supercell, with which 21 acceptors' error fell from 0.22 to 0.16 eV."}, "notes": ["No charge more negative than −1 was calculated, so any level at which this Ga takes electrons into its own s shell is missing. Only the nearest neighbours are listed, so longer bonds may be left out. HSE06 often makes so wide a gap too narrow, by a few tenths of an eV or, in the widest, by over 2 eV, so levels may lie further from one edge or both than is given, and one just inside the true gap may be missed. The edges' error also passes into the formation energies of charged states, and of those with a shallow or localised carrier.", "The remaining notes are on the crystal's structure and ground state.", "The gap in r²SCAN is typically 20 to 30% too narrow, by our tests."], "caution": "Some of these results are doubtful; see the notes after them.", "structure": {"cell": {"a": 7.606, "c": 2.906}, "sites": [["Si", "6h", 0.1755, 0.4061, 0.25], ["N", "2c", "1/3", "2/3", 0.25], ["N", "6h", 0.3303, 0.2991, 0.25]], "relaxed_in": "r²SCAN", "starting_structure": "a measured one from the Crystallography Open Database"}, "values": {"host_band_gap_eV": 5.77, "stable_charges": [0, -1], "further_charges_may_be_stable": true, "transition_levels": [{"charges": "0/-1", "above_valence_band_eV": 0.9, "below_conduction_band_eV": 4.87}], "formation_energy_with_fermi_level_at_valence_band_top_eV": {"0": 2.37, "-1": 3.26}, "formation_energy_with_fermi_level_in_mid_gap_eV": 0.38, "growth_for_these_energies": {"favours_the_defect": "most", "chemical_potentials_from_elements_at_0_K_eV": {"Ga": -0.28, "Si": -1.62}, "in_equilibrium_with": ["N₂ gas at 1000 K and 1 bar", "solid GaN from the Materials Project"]}, "unpaired_electrons": {"0": 1, "-1": 0}, "capture_of_a_carrier": {"charge_before": 0, "captures": "electron", "zero_phonon_line_eV": 4.87, "relaxation_energy_eV": 0.68, "mean_phonon_energy_meV": 90, "huang_rhys_factor": 7.5, "classical_barrier_to_nonradiative_capture_eV": 6.51, "emission_peak_if_radiative_eV": 4.2, "emission_width_at_300_K_eV": 0.6}}, "ground_state": {"method": "r²SCAN", "program": "our DFT code", "energy_above_hull_meV_per_atom": 0, "magnetic_order": "none"}, "notes_on_the_results": {"notes": ["Charges from +1 to −1 were calculated, in a supercell of 84 atoms whose images lie 9.6 Å apart. There, at one mean-value k-point, away from Γ, VASP relaxed 13 defect structures with PBEsol, and then, with r²SCAN, the best at each charge that the defect held. A relaxation stops, often at its first step in the second functional, once it is predicted to gain under 4 meV more in the first or 8 meV in the second, and that gain is counted. One that runs out of steps may have up to 50 meV left. The size correction (after Kumagai and Oba) uses a static permittivity of 7.7.", "Aligned by the mean electrostatic potential, HSE06's valence-band top lies 0.68 eV below r²SCAN's, and its conduction-band bottom 0.11 eV above r²SCAN's, whose gap is 4.98 eV with the supercell's settings. Unless it is said below, a deep level stays put while those edges move, so its depth changes by that edge's shift.", "With r²SCAN, VASP also relaxed the states that are stable or nearly so in a larger supercell, of 168 atoms whose images lie 13.2 Å apart, and corrected them likewise. That changed their energies by −0.01 eV at 0 and −0.01 eV at −1. The results include those changes, while the structures, the relaxation that follows a capture and any other state's energy are the first cell's. Counting from the valence-band top, the first cell alone gave (0/−1) at 0.89 eV.", "At a charge of −1, it has 4 N at 1.87 Å, where Si had 4 N at 1.73 Å. At a charge of 0, with one unpaired electron and 51% of the atoms' spin on one N, it has 4 N at 1.85 to 1.93 Å, where Si had 4 N at 1.73 Å.", "At a charge of 0 the defect can capture an electron from the conduction-band bottom, which frees 4.87 eV. The atoms then move, by 1.0 amu^½ Å in mass-weighted distance, and give 0.68 eV to phonons, so the emission peaks at 4.20 eV. Of that relaxation, 0.23 eV is the correction for the cell's size, mostly for the ions' polarisation beyond it. The motion and its forces are only those within the cell. By the forces that set off that motion, the phonons' mean energy is 90 meV, and so the Huang–Rhys factor is 7.5. That makes the band 0.58 eV wide at half its height in the cold, and 0.60 eV at 300 K. The two states' parabolas cross 6.5 eV up, which is the classical barrier to capture without light. Any error in HSE06's gap passes into these energies. Stiff modes rule the phonons' mean energy, so the Huang–Rhys factor is a lower bound. The electron is taken from its band's edge, though by this method it first traps itself in this crystal, by perhaps 0.28 eV, which would lower the zero-phonon line by as much. In our tests in GaN, this method's emission peaks were 0.15 to 0.9 eV too low.", "With the Fermi level at the valence-band top, the formation energy is 3.62 eV at a charge of +1. By these runs that charge is never stable, and in a larger cell the defect may not keep it.", "N₂ is taken as no richer than at 1000 K and 1 bar, and all else is at 0 K. With the Fermi level less than 2.51 eV below the conduction-band bottom its energy is below zero, so it would form until it had pushed the Fermi level back.", "The functionals r²SCAN, HSE06 and DD-RSH-CAM agree that this defect can turn negative (an acceptor level), and that it is stable at a charge of 0 and −1. A level counts here however deep it is, and needn't dope the crystal. Further charges may be stable in each. The one level that can be compared is (0/−1): r²SCAN, HSE06 and DD-RSH-CAM put it 16%, 12% and 21% of the way up their gaps, and differ by 9% of the gap. These results aren't independent: each hybrid starts from r²SCAN's structures and spins and tries no other charge, and r²SCAN takes HSE06's band edges.", "Across a series of dopants on Si's site in this crystal, r²SCAN, HSE06 and DD-RSH-CAM mostly agree on the trend of the levels that all three give as values. Among 17 dopants, 121 pairs of those levels have the same charges and lie at least 5% of the gap apart in some functional, and all three put 120 of these pairs in the same order. That leaves out any level that one of them doesn't settle, on which they may agree less. On whether a dopant can turn positive, negative, both or neither anywhere in the gap, they agree for 11 of the 12 whose stable charges all three give."]}, "run_times": {"this_property": ["Our DFT code, r²SCAN single point (14 atoms, 72 k-points): 5 s on 4 vCPUs (AMD EPYC).", "Our DFT code, HSE06 single point with band energies (14 atoms, 63 k-points, bands at 6 k-points): 34 s on 16 vCPUs (AMD EPYC).", "Our DFT code, r²SCAN single point with band energies (14 atoms, 160 k-points, bands at 4 k-points): 6 s on 4 vCPUs (AMD EPYC).", "Our DFT code, r²SCAN DFPT Γ-point phonons, permittivity and Born charges with their ground state (14 atoms, 72 k-points, further k-points of its own for the field's response): 18 s on 16 vCPUs (AMD EPYC).", "pydefect, finite-size charge corrections, 16 runs: 2 to 3 s each on 4 vCPUs (AMD EPYC), summing to 45 s.", "Its runs, timed or not, include those on the perfect crystal, and any on an element, but not those behind its hull of competing phases."]}}